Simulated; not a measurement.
{"formula": "MnNi3", "space_group": "Pm-3m", "property": "core-level shift in X-ray photoemission", "of": {"line": "Ni 2p", "reference": "NiAl, in space group 221"}, "method": {"name": "r²SCAN without spin–orbit coupling, with a core electron lifted to the Fermi level on one atom in a supercell of 64 atoms, and the valence electrons relaxed (ΔSCF). Our own script subtracts the reference crystal's result", "program": "VASP 6.6.1", "known_error": "Our only tests on magnets were ten lines of Fe, Co, Ni, NiO, Co₃Sn₂S₂, CuBi₂O₄ and VN (to which r²SCAN gives moments), of which divalent Cu's lay 1.5 eV below the measured one, and the others from 0.7 below to 0.4 above, while in ionic oxides without moments most lines were about 1 eV too high."}, "notes": ["A positive shift is a higher binding energy than the reference's. The initial-state part is from the level's depth in the ground state, and the screening part is positive where the hole is screened less well than in the reference. Satellites, vibrations and surfaces are left out.", "The level's depth is from the crystal's own cell, and the screening part from two runs of the supercell with the same settings, with the hole and without. There the hole's atom is a species of its own, and the others may have softer PAW files.", "The reference was calculated at its measured structure.", "The remaining notes are on the crystal's structure and ground state.", "r²SCAN can give a metal moments that are too large, or that the real one lacks, and can choose the wrong order."], "caution": "Some of these results are doubtful; see the notes after them.", "values": {"binding_energy_from_the_fermi_level_eV": 852.28, "binding_energy_shift_eV": -0.52, "initial_state_part_eV": -0.09, "screening_part_eV": -0.43, "counted_from": "the Fermi level", "reference_counted_from": "the Fermi level"}, "structure": {"cell": {"a": 3.549}, "sites": [["Mn", "1a", 0, 0, 0], ["Ni", "3c", 0, 0.5, 0.5]], "relaxed_in": "r²SCAN", "starting_structure": "a measured one from the Crystallography Open Database"}, "ground_state": {"method": "r²SCAN", "program": "our DFT code", "energy_above_hull_meV_per_atom": 0, "magnetic_order": "ferromagnetic"}, "notes_on_the_results": {"notes": ["The spins were started in the crystal's ferromagnetic order. The reference, NiAl, is calculated with no moments allowed, so any shift includes what the moments themselves do. The calculated moment on Ni, if it is real, would split the line into a multiplet. That is left out, since the level is averaged over both spins, so a spectrum's tallest peak may lie elsewhere. The hole changes its atom's valence moment from 0.8 to 0.1 μB. A real line then has satellites, and this is the energy of its best screened part."]}, "run_times": {"this_property": ["VASP, r²SCAN ground state with its core levels, 2 runs: 33 s (2 atoms, 8,788 k-points) and 1.8 min (4 atoms, 4,394 k-points, spin-polarised) on 16 vCPUs.", "VASP, r²SCAN ΔSCF core-level binding energy from a ground state and a core-hole run, 2 runs: 3.7 min (32 atoms, 4×4×4 k-mesh) and 54 min (64 atoms, 3×3×3 k-mesh, spin-polarised) on 16 vCPUs (AMD EPYC).", "Together these used 16 vCPU-hours.", "Its runs, timed or not, include those on its reference."]}}